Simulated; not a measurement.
{"formula": "TiTa(PO4)3", "space_group": "R3c", "property": "Seebeck coefficient against doping and temperature", "of": {"carriers": "electrons"}, "method": {"name": "Boltzmann equation at a constant relaxation time, on r²SCAN's bands with spin–orbit coupling", "program": "The DFT code and BoltzTraP2 26.3.1", "known_error": "In our only tests with gaps over 1 eV in r²SCAN, on three oxides and TiCoSb, whose gaps reach 2.2 eV, it fell short of all 14 measured coefficients, typically by a third."}, "notes": ["BoltzTraP2 interpolated the bands from 16 k-points that symmetry leaves distinct, and misses further points near the edges by about 3 meV.", "Each mass is that of one parabolic band with as many electrons and the same conductivity or Seebeck coefficient.", "The values without an axis are for grains of all orientations side by side.", "While one sign of carrier conducts, the coefficient depends on how the relaxation time changes with energy, and not on its length. The second set of values has scattering in proportion to the density of states, which in doped crystals missed measurements by more, nearly always falling short, and sometimes had the wrong sign.", "Doping only moves the Fermi level in the static crystal's bands, which is crude at 10²¹ per cm³. Phonon drag and polarons are left out, and whether the crystal can be so doped or so heated isn't calculated.", "The remaining notes are on the crystal's structure and ground state.", "In a wide-gap oxide of Ti, V, Nb, Ta, Mo or W, the gap in r²SCAN is typically 0 to 15% below the measured edge of absorption, by our tests."], "caution": "Some of these results are doubtful; see the notes after them.", "structure": {"cell": {"a": 8.615, "c": 22.071}, "sites": [["Ti", "6a", 0, 0, 0.002], ["Ta", "6a", 0, 0, 0.2195], ["P", "18b", 0.0071, 0.2853, 0.1095], ["O", "18b", 0.0341, 0.1984, 0.054], ["O", "18b", 0.0286, 0.2011, 0.7679], ["O", "18b", 0.1656, 0.4698, 0.8327], ["O", "18b", 0.1692, 0.4693, 0.1195]], "relaxed_in": "r²SCAN", "starting_structure": "a calculated one from the Materials Project"}, "values": {"net_doping_per_cm3": [1e+18, 1e+19, 1e+20, 1e+21], "seebeck_coefficient_microvolt_per_K": {"300 K": [-760, -562, -363, -161], "600 K": [-803, -605, -406, -205], "900 K": [-830, -631, -433, -233]}, "seebeck_coefficient_with_scattering_by_density_of_states_microvolt_per_K": {"300 K": [-738, -539, -342, -146], "600 K": [-792, -594, -395, -196], "900 K": [-824, -626, -427, -228]}, "seebeck_coefficient_by_axis_microvolt_per_K": {"a": {"300 K": [-761, -562, -364, -160], "600 K": [-801, -603, -404, -203], "900 K": [-828, -630, -432, -232]}, "c": {"300 K": [-760, -562, -363, -162], "600 K": [-806, -607, -408, -208], "900 K": [-831, -633, -434, -234]}}, "conductivity_over_relaxation_time_1e18_per_ohm_m_s": {"300 K": [0.0031, 0.031, 0.3, 2.7], "600 K": [0.0017, 0.017, 0.16, 1.5], "900 K": [0.0011, 0.011, 0.11, 1.0]}, "conductivity_over_relaxation_time_by_axis_1e18_per_ohm_m_s": {"a": {"300 K": [0.0028, 0.028, 0.28, 2.5], "600 K": [0.0015, 0.015, 0.15, 1.4], "900 K": [0.001, 0.01, 0.099, 0.92]}, "c": {"300 K": [0.0035, 0.035, 0.34, 3.0], "600 K": [0.0019, 0.019, 0.19, 1.7], "900 K": [0.0013, 0.013, 0.13, 1.2]}}, "fermi_level_above_the_conduction_band_bottom_eV": {"300 K": [-0.18, -0.12, -0.06, 0.0], "600 K": [-0.42, -0.3, -0.18, -0.05], "900 K": [-0.66, -0.48, -0.31, -0.12]}, "conductivity_mass_in_electron_masses": {"300 K": [9.2, 9.2, 9.3, 11], "600 K": [17, 17, 17, 19], "900 K": [26, 26, 26, 28]}, "seebeck_mass_in_electron_masses": {"300 K": [7.9, 7.9, 7.8, 6.8], "600 K": [5.5, 5.5, 5.5, 5.0], "900 K": [4.5, 4.5, 4.5, 4.2]}, "highest_power_factor_over_relaxation_time_1e10_W_per_m_K2_s": {"300 K": 7.3, "600 K": 6.3, "900 K": 5.4}, "doping_at_that_power_factor_per_cm3": {"300 K": 7e+20, "600 K": 1e+21, "900 K": 1e+21}, "seebeck_coefficient_at_that_power_factor_microvolt_per_K": {"300 K": -196, "600 K": -205, "900 K": -233}, "gap_of_these_bands_eV": 3.45}, "ground_state": {"method": "r²SCAN", "program": "dft", "energy_above_hull_meV_per_atom": 0, "magnetic_order": "none"}, "notes_on_the_results": {"notes": ["The electrons are so heavy that they may hop rather than move in bands, which the calculation assumes.", "The bands have a gap of 3.45 eV, against a gap of 3.45 eV without spin–orbit coupling.", "Within 0.3 eV of their bottom, the conduction bands have minima at the zone-boundary point k = (0, 0.5, 1) (one valley, in one spin–orbit branch), at the zone-boundary point k = (0, 0.5, 1) (3 valleys, in one spin–orbit branch), at Γ (one valley, 0.02 eV higher), at Γ (one valley, 0.05 eV higher) and further off at other points. Here k is in the reciprocal axes of the conventional cell. Valleys with a barrier of under 15 meV between them count as one. Where the coupling parts the spins, a valley that is named for a point may lie beside it.", "The highest power factor is sought among the dopings of 10¹⁷ to 10²¹ per cm³ that give the coefficient the carriers' own sign, and leave the Fermi level within 0.5 eV of the gap. At 600 and 900 K it is still rising at one of those limits."]}, "run_times": {"this_property": ["r²SCAN+SOC single point with band energies, 2 runs (34 atoms, 25 k-points): 27 s (bands at 24 k-points) and 58 s (bands at 16 k-points) on 16 vCPUs.", "BoltzTraP2, band interpolation and Boltzmann transport (34 atoms, 46 bands, 16 irreducible k-points): 8 s on 4 vCPUs (AMD EPYC).", "BoltzTraP2, band interpolation and search for valleys (34 atoms, 46 bands, 16 irreducible k-points): 3 s on 4 vCPUs (AMD EPYC).", "Together these used 23 vCPU-minutes."]}}